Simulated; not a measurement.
{"fragment": "RuF5", "formula": "RuF5", "covered_by": "O*, 10 in the cell, or 9.8 a nm²", "face": "Ru(0001)", "about": "Part of a network of reactions for the thermal atomic layer deposition of Ru on itself. The slab was cut from the crystal at rev-vdW-DF2's lattice (a = 2.711, c = 4.276 Å), and is 6.4 Å thick, with its lowest 50% of atoms held. In rev-vdW-DF2's tests of this slab with Cl, CO and an adatom, a finer k-mesh than the energies' moved an energy of adsorption by up to 0.01 eV (0.5%), a wider cell (where the site was the same) by 0.01 eV (0.6%), and more held layers by 0.07 eV (3.3%), where the percentages are of those energies' mean size.", "method": "Plane-wave PAW DFT in our DFT code. rev-vdW-DF2 made the structures and vibrations, from starts that learned potentials proposed, and r²SCAN+rVV10, optB88-vdW and RPBE are single points on those structures. optB88-vdW is close kin to rev-vdW-DF2, so their agreement shows little. RPBE has no dispersion, so it binds large fragments too weakly, to the slab and to each other. A star marks what is adsorbed. Energies are electronic, with no zero-point energy unless they say so. PET-MAD ran with D3 dispersion. The slab is Ru64, with its lowest 32 atoms held, in a cell of 1.02 nm² by 25 Å, with a dipole correction. Its k-mesh is 2×2 shifted for structures and 3×3 shifted for energies, which are extrapolated from a Gaussian smearing of 0.2 eV. Each energy had a search for lower electronic states. rev-vdW-DF2's also tested for a magnet, and the other methods have spin only where it found one. In a bond or a structure the slab's atoms are marked (s) and the layer's (l), and z is from the slab's highest atom under the layer alone. Atoms count as bonded within 1.22 times the sum of their covalent radii plus 0.1 Å, and hollows of different stacking aren't told apart. Wavenumbers are with the slab held still, so by the reduced mass the stretch of a bond to one of its atoms is too low, by up to about half where that atom is much the lighter. The layer is held still too, so the stretch of a heavy atom's bond to one of its light atoms can be several times too low. The layer's copies are spectators, and whatever the equation names is added to them. Every structure has that same count, which stay whole on the slab but are arranged anew, and its energy is taken against the layer alone, as its own search arranged it, which needn't be the lowest way. What is added can squeeze the spectators into the rest of a small cell, which can cost more than on a wide face at this coverage. Only a metal atom that is added, bare or in a complex, may bond to spectators, and not if one of its ligands is their like. Any other bond to one counts as another species, and so as another step. Whether such a layer would form, or last at a process's temperature, isn't tested here.", "the_layer_alone_in_rev-vdW-DF2": {"copies_by_their_bonds": {"O to 3 Ru": 10}}, "known_errors": ["Against 9 binding energies of H, O and small molecules on Ru, Rh and Ir, derived from measurements, the mean absolute error was 0.33 eV (29% of the mean size) in rev-vdW-DF2, 0.49 (43%) in r²SCAN+rVV10, 0.33 (29%) in optB88-vdW and 0.29 (25%) in RPBE. In rev-vdW-DF2, all of them were too strong. RPBE's error is mostly that of NH₃ and two alkanes, which it binds too weakly or not at all. In rev-vdW-DF2, 7 differences between them of over 0.2 eV (0.61 on average) were 25% off, and 100% had the right sign. So rev-vdW-DF2 missed our pass mark (0.2 eV and 25%, with differences under 50% off and 85% right in sign). Trends between faces are barely tested. No measured case had a halogen, a precursor or a large ligand, or was on Mo or a compound.", "In all 26 whole reactions that were checked against tabulated enthalpies (of metal halides, carbonyls and RuO₄), all four methods put the way from the gaseous precursor to the film too far uphill, by a mean 1.6 to 1.9 eV a molecule (47% to 57% of the mean size). Their spread doesn't show this error, and how it's shared among the steps is unknown.", "That check is of clean faces. Among spectators only two values were checked, water's binding among O on Ru and CO's barrier to burning among O on Rh (with 0.44 of a layer, against the measured 0.5), and the mean absolute error was 0.18 eV (20% of the mean size) in rev-vdW-DF2, 0.33 (37%) in r²SCAN+rVV10, 0.18 (21%) in optB88-vdW and 0.27 (30%) in RPBE. These are too few for a pass.", "A lower arrangement may exist. A fragment that is no step's reactant has seldom had such a start.", "Of 161 random states and tops on covered faces, a search twice as long from another seed found one lower by over 0.1 eV for 29 (18%), by 1.12 eV at most, and only a higher one for 25. It found one for 1 of the 2 that had none.", "In 14 random cases with no spin in the narrower cells, VASP's r²SCAN+rVV10 gave the saddles' heights over their two ends within 0.008 eV of this program's on average (1.0% of their mean size), and 0.04 eV at worst."], "search": "The learned potential PET-MAD relaxed 56 starts, and then 32 changes to the lowest. The starts brought the free molecule down onto the layer or into a hole in it, or took its poses from the clean face, so a lower form may lie behind a barrier. Some were set aside, as two spectators came within bonding distance (1 start). Another learned potential relaxed the lowest again. DFT relaxed 6 of the proposed structures.", "reaction": "RuF5(g) → RuF5*", "its_energy_eV": {"covered": {"rev-vdW-DF2": -2.13, "r²SCAN+rVV10": -2.61, "optB88-vdW": -2.29, "RPBE": -0.82, "range": "1.79 eV, 91% of their mean size (0.48 eV without RPBE)", "signs": "agree"}, "clean": {"rev-vdW-DF2": -4.43, "r²SCAN+rVV10": -4.91, "optB88-vdW": -4.51, "RPBE": -2.82}}, "rise_from_the_clean_face_eV": {"rev-vdW-DF2": 2.3, "r²SCAN+rVV10": 2.3, "optB88-vdW": 2.22, "RPBE": 1.99, "range": "0.31 eV, 14% of their mean size (0.08 eV without RPBE)", "signs": "agree"}, "entrance": "PET-MAD pressed the molecule through the layer onto the slab and lifted it off in several ways, and DFT relaxed only the highest point of the lowest one or two, with the height of its centre held and springs that keep its bonds from stretching far, which can raise it. A point whose layer then moved by over 0.8 Å is passed over, so the easiest way in may be lower. It lay 2.1 Å from the slab, and at 0.05 eV against the free molecule in rev-vdW-DF2. So no clear barrier over the gas was seen, but the potential may hide one further in. In rev-vdW-DF2 it takes 0.5 eV/Å to hold it there, so it's on a steep slope, and the top lies elsewhere.", "in_rev-vdW-DF2": {"bonded": "F to 1 Ru (×2); Ru to a spectator's O", "bonded_on_the_clean_face": "Ru to 3 Ru; F to 1 Ru (×4)", "bonds_to_the_slab_Å": {"F2–Ru(s)": [2.12], "F4–Ru(s)": [2.11]}, "own_bonds_Å": {"Ru1–F2": 2.06, "Ru1–F3": 1.85, "Ru1–F4": 2.0, "Ru1–F5": 1.86, "Ru1–F6": 1.84}, "bader_charge_e": -0.48, "bader_charges_e": {"Ru1": 2.17, "F2": -0.63, "F3": -0.47, "F4": -0.61, "F5": -0.48, "F6": -0.46}, "work_function_eV": {"the_layer_alone": 6.38, "with_it": 7.41}, "moment_of_the_cell_μB": 2.43, "wavenumbers_cm-1": "50 72 87 124 148 154 190 200 213 240 255 319 336 380 439 632 645 660", "to_the_nearest_spectators_Å": ["Ru1–O(l) 1.98", "F4–O(l) 2.96", "F4–O(l) 3.05"], "structure_Å": "Ru1 0.00 0.00 2.93; F2 -0.02 -1.80 1.94; F3 -1.68 -0.34 3.63; F4 1.73 0.20 1.94; F5 0.89 -0.98 4.24; F6 0.25 1.58 3.85; Ru(s) 0.22 -2.25 -0.12; Ru(s) 1.63 0.04 -0.16; O(l) -0.76 1.11 1.48; O(l) 1.56 3.04 1.15; O(l) 4.18 -1.45 1.19"}, "notes": ["RuF5* is bound differently on the clean face (Ru to 3 Ru; F to 1 Ru (×4)), so the two faces' values are of unlike states."], "run_times": ["a search for a fragment's layers with the learned potential PET-MAD (82 atoms): 707 s on 16 vCPUs (AMD EPYC).", "anneals by molecular dynamics, and relaxations with a learned potential, and not DFT (74 atoms): 107 s on one shared H100.", "relaxations with a learned potential, and not DFT, 2 runs (74 to 80 atoms): 1 s each on one shared H100.", "rev-vdW-DF2 relaxation of a slab in our DFT code, 10 runs (74 to 80 atoms): 36 to 462 s each on 16 vCPUs (AMD EPYC, Intel Xeon).", "rev-vdW-DF2 single point on a slab in our DFT code, with a search for lower electronic states, 5 runs (74 to 80 atoms): 19 to 509 s each on 16 vCPUs (AMD EPYC, Intel Xeon).", "a search for a fragment's poses with the learned potential PET-MAD (70 atoms): 633 s on 16 vCPUs (AMD EPYC).", "a search for a fragment's poses among spectators with the learned potential PET-MAD (80 atoms): 441 s on 16 vCPUs (AMD EPYC).", "r²SCAN+rVV10 single point on a slab in our DFT code, with a search for lower electronic states, 3 runs (74 to 80 atoms): 116 to 380 s each on 16 vCPUs (AMD EPYC).", "optB88-vdW single point on a slab in our DFT code, with a search for lower electronic states, 3 runs (74 to 80 atoms): 38 to 292 s each on 16 vCPUs (AMD EPYC, Intel Xeon).", "RPBE single point on a slab in our DFT code, with a search for lower electronic states, 3 runs (74 to 80 atoms): 33 to 168 s each on 16 vCPUs (AMD EPYC, Intel Xeon).", "rev-vdW-DF2 force constants of an adsorbate by finite differences in our DFT code (80 atoms): 836 s on 16 vCPUs (AMD EPYC).", "rev-vdW-DF2 relaxation with a molecule's height held in our DFT code, with the learned potential PET-MAD choosing the steps, 2 runs (80 atoms): 157 to 233 s each on 16 vCPUs (AMD EPYC)."]}